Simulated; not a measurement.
{"material": "amorphous Zn₅₈In₄₂ oxide", "nominal_atomic_percent": {"In": 19.0, "O": 54.75, "Zn": 26.24}, "how_its_cells_were_made": "The learned potential PET-MAD-S 1.6 cooled 6 melts of about 102 atoms (starting temperature 2800 to 3300 K) at 62 to 72 K/ps, with its pressure corrected to DFT's, to 45% of their starting temperature, and then to 300 K in a few ps. VASP, in r²SCAN+rVV10 without spin, then relaxed each glass's atoms and volume at 0 K. Springs kept the hot anions from pairing. So fast a quench leaves more disorder than a real glass has, and the composition may really crystallise or unmix.", "cell": "Number 6 of 6. One cell's values scatter about the glass's.", "atoms_in_the_cell": {"In": 20, "O": 57, "Zn": 27}, "structure": {"method": "A learned potential's quench, last relaxed in r²SCAN+rVV10 by our DFT code.", "cubic_cell_side_angstrom": 10.844, "positions_angstrom": {"In": [[9.52, 0.33, 5.02], [5.7, 6.85, 9.07], [3.63, 9.52, 10.78], [2.65, 1.67, 10.66], [6.27, 9.85, 7.98], [9.09, 10.07, 1.71], [3.36, 2.28, 5.88], [0.54, 7.32, 1.28], [6.97, 8.92, 4.61], [2.11, 5.65, 4.4], [6.39, 1.16, 0.3], [10.21, 8.07, 4.14], [0.78, 1.98, 7.62], [7.95, 5.96, 6.48], [5.67, 2.22, 8.43], [3.31, 5.72, 0.9], [0.96, 3.56, 1.77], [0.42, 9.84, 9.56], [6.09, 8.04, 1.32], [4.03, 3.08, 2.85]], "O": [[9.53, 4.72, 5.53], [0.7, 1.63, 0.85], [2.93, 0.03, 1.43], [10.32, 0.97, 8.91], [10.06, 1.93, 6.25], [4.84, 8.79, 9.19], [10.63, 8.45, 8.08], [3.38, 1.05, 4.13], [8.06, 8.33, 1.37], [8.55, 7.75, 5.58], [2.09, 0.69, 6.63], [4.57, 1.36, 10.01], [3.0, 3.38, 1.02], [5.68, 7.77, 3.38], [5.63, 1.92, 2.17], [9.68, 3.72, 10.44], [0.73, 6.72, 5.48], [4.25, 3.45, 7.43], [7.56, 2.81, 7.53], [10.24, 3.53, 3.07], [1.77, 3.02, 9.18], [3.14, 9.11, 4.64], [1.66, 8.26, 10.47], [7.04, 0.58, 9.14], [0.43, 0.93, 3.84], [4.87, 4.98, 2.15], [0.15, 9.55, 5.42], [8.17, 1.94, 4.29], [6.54, 6.35, 0.04], [7.91, 4.46, 1.98], [9.09, 5.39, 8.14], [2.29, 10.73, 9.46], [3.73, 5.88, 9.61], [4.02, 6.0, 5.18], [9.53, 9.86, 10.55], [9.82, 6.81, 10.7], [2.78, 8.38, 7.44], [7.56, 8.18, 8.58], [1.16, 5.66, 8.33], [7.04, 5.15, 4.77], [10.05, 6.52, 2.81], [6.64, 3.28, 10.19], [8.44, 1.2, 1.16], [2.13, 3.76, 3.59], [4.82, 0.5, 7.11], [1.5, 3.52, 6.2], [8.71, 9.72, 3.74], [5.57, 10.1, 0.95], [5.91, 10.65, 4.01], [8.14, 10.49, 6.64], [5.02, 3.1, 4.79], [5.64, 8.79, 6.24], [6.1, 5.74, 7.42], [2.24, 6.74, 2.63], [0.2, 9.22, 2.26], [4.02, 7.78, 1.12], [1.2, 5.32, 0.58]], "Zn": [[2.99, 4.42, 8.52], [5.64, 5.85, 3.71], [0.5, 4.44, 9.79], [5.29, 4.63, 6.07], [1.14, 0.16, 2.19], [8.47, 3.12, 5.83], [8.44, 8.22, 10.3], [3.57, 8.15, 3.05], [8.16, 3.95, 9.11], [0.21, 5.12, 6.65], [8.95, 5.1, 3.65], [8.95, 8.83, 7.22], [3.23, 10.34, 7.79], [10.28, 6.7, 8.84], [2.38, 7.21, 8.97], [6.31, 1.72, 4.11], [8.58, 1.07, 7.97], [8.57, 2.65, 2.47], [1.78, 10.65, 4.8], [4.52, 10.44, 5.32], [4.6, 0.13, 2.52], [9.84, 1.73, 10.67], [4.02, 7.75, 6.02], [0.4, 2.8, 4.61], [1.1, 8.33, 6.56], [8.96, 5.4, 0.75], [6.3, 4.5, 0.82]]}}, "density": {"method": "The volume that VASP's r²SCAN+rVV10 gave after the learned potential's quench.", "known_error": "It was 4% from the measured density (root mean square) in 45 oxide glasses and dense films.", "g_per_cm3": 6.48}, "thermal_conductivity": {"method": "Calculated by the harmonic theory of Allen and Feldman, in r²SCAN+rVV10 without spin, by our plane-wave PAW DFT code. That relaxed the cell's atoms again at its volume, to 0.003 eV/Å, and found its force constants by perturbation theory, at 500 eV and Γ. They were interpolated to 4×4×4 wavevectors, with the long-ranged forces of the Born charges. A mode's diffusivity sums its couplings to the others by the heat flux, and we gave that sum's delta function a Gaussian's standard deviation of 0.9 meV, which is four spacings of the lower half of the modes. The modes have Bose–Einstein statistics, and the structure is frozen at every temperature. Anharmonicity, the long free paths of sound waves, any electrons' heat and a film's interfaces are left out.", "known_error": "It usually reads low, and it failed its check on films. For about 55 bulk oxide glasses at room temperature, it gave a median 0.8 of the measured value, and 0.65 to 1.1 for eight in ten. About a quarter of those were measured as diffusivities, which we multiplied by our own heat capacities. For 19 oxide and nitride films the median was 0.8 too, but that range was 0.5 to 1.6, and it predicted the changes between one laboratory's films no better than assuming none. In–Zn and In–Ga–Zn oxides read 0.45 to 0.75, and no oxide of Hf or Zr could be checked. Other temperatures are nearly unchecked, and the cold values can be much lower still, as Si₃N₄'s was at 100 K.", "at_300_k_w_per_m_k": 0.858, "along_x_y_and_z_at_300_k_w_per_m_k": [0.858, 0.8, 0.917], "by_temperature_w_per_m_k": {"100 K": 0.507, "150 K": 0.653, "200 K": 0.75, "250 K": 0.815, "300 K": 0.858, "400 K": 0.909, "500 K": 0.937, "600 K": 0.952}}, "dielectric_response": {"method": "Perturbation theory in r²SCAN+rVV10 by our DFT code, on a shifted 2×2×2 mesh, with the ions' part from the harmonic modes at Γ. One soft mode can dominate that part in a cell.", "known_error": "These weren't themselves checked against measurements. In 356 oxide cells both constants were a median 2% above those of a method in VASP, whose static constant erred by about 25% against measured oxides. That one was 1.6 to 1.8 times too high for five of nine films with much La or Zr, and only 0.4 to 0.6 of the four highest measured constants, those of Nb₂O₅, SrTa₂O₆, LaLuO₃ and a bismuth borate.", "electronic_dielectric_constant": 4.58, "static_dielectric_constant": 17.9, "mean_born_charges_e": {"In": 3.23, "O": -2.15, "Zn": 2.15}}, "run_times": ["r²SCAN+rVV10 relaxation, perturbation theory with a field and Allen–Feldman sums in our DFT code (104 atoms): 772 s on 16 vCPUs (AMD EPYC)."]}